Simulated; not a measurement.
{"material": "amorphous SiO₂/largely crystalline HfO₂ with an oxide layer of 75% Tm and 25% In", "family": "dipole layers between amorphous silica and largely crystalline hafnia", "design": {"dopant": "Tm", "codopant": "In", "share": 25}, "added_cations_1e14_per_cm2": {"In": 1.81, "Tm": 5.44}, "method": "Learned potentials made this structure. NEP89 quenched the two films, and PET-MAD relaxed them, and then, with every mass set to 25 u, melted the middle of the stack at 5000 K, held it at 3200 K for 4.5 ps, cooled it to 1400 K in 9 ps and then to 100 K, and relaxed it. r²SCAN in our DFT code at 500 eV (PAW, Γ point, dipole correction) then relaxed it for up to 12 steps, towards 0.12 eV/Å. Atoms tagged 0 stayed where the potentials put them, and those tagged 2 moved as one body. The undoped stacks' and crystalline oxides' values were calculated beforehand in our DFT code, with the same PAW files. A threshold shift is the vacuum step of a blank, which is the same stack with a layer of HfO₂, less this stack's. The learned potential is poor for open 4f shells, so it melted Lu in place of Tm, and only the DFT relaxation tells the two apart. There Tm is trivalent, with its 4f electrons held in the core, so their levels are left out of the gap.", "check_against_measurements": "This method missed its check: for six elements, differences between mean shifts were 0.32 V off, where 0.25 was allowed and predicting no change gives 0.44. That supports a large change's direction, and not its size. The other quantities are unchecked. No measured shift was compared for In. No measured shift was compared for Tm.", "limits": "There is no silicon channel, gate metal or fixed charge, and the layer was put at the interface by hand. The potentials have no explicit long-range electrostatics. PET-MAD's energies favour large dipoles more than r²SCAN's do, so it probably exaggerates differences between layers. The slab's free faces can set its gap. The melt's height is fixed by an assumed volume for each oxide, which the added thickness mostly repeats.", "note": "This is one small glass. Its step scatters from glass to glass by 0.6 to 1.2 V, depending on the layer, so only the mean of many is a prediction. A state's shares are as our DFT code divides it among the atoms, and another division would give other shares.", "caution": "Some of these results are doubtful; see the notes after them.", "zero_of_the_shifts": "The blank only adds HfO₂ to HfO₂, which should shift nothing, yet its vacuum step lies 0.26 ± 0.05 V from that of the stack with no layer, for an unknown cause. So the zero of these shifts is unsure by about that much, and those from the blank were mostly more negative than the measured ones. This layer's mean shift is negative from the blank and positive from the stack with no layer, so the calculation doesn't show which way it moves a threshold.", "threshold_shift_of_all_cells_V": {"mean": -0.171, "standard_error": 0.075, "cells": 128, "mean_from_the_stack_with_no_layer": 0.094}, "r2SCAN": {"vacuum_step_hafnia_less_silica_eV": -1.838, "slab_gap_eV": 3.819, "highest_filled_state_shares": {"Si": 0.01, "O": 0.95, "Hf": 0.03, "In": 0.0, "Tm": 0.02}, "lowest_empty_state_shares": {"Si": 0.03, "O": 0.56, "Hf": 0.07, "In": 0.32, "Tm": 0.03}, "threshold_shift_V": -0.304, "largest_force_left_eV_per_angstrom": 0.117, "dopants": {"In": {"effective_coordination_number": 4.36, "oxygen_bond_angstrom": 2.094, "share_of_its_oxygens_on_Si": 0.5, "share_of_its_oxygens_on_Hf": 0.62}, "Tm": {"effective_coordination_number": 5.38, "oxygen_bond_angstrom": 2.239, "share_of_its_oxygens_on_Si": 0.55, "share_of_its_oxygens_on_Hf": 0.59}}, "Si_O_Si_bridges": 37, "oxygens_on_one_Si": 22, "O_O_bonds": 0}, "structure_from_the_learned_potentials": {"cell_angstrom": [10.5, 10.5, 29.0], "elements": "Si Si O O O Si O Si Si O O Si O O Si O O O O O O Si O O Si Si Si Si O O O Si O O O O Si O Si O O O O O Si O O O Si O O Si O Si O O Si O O O Si O Si O O O O O Si O Si O Hf O Hf O O O O O O O O O Hf Hf Hf Hf O O O O O O O Hf Hf Hf O O O O O Hf Hf O O O O Hf O Hf O O O Hf O Hf Hf O Hf O O Hf O O O O Hf Hf Hf O Hf O O O O O Hf O Hf O O O O O O O In O Tm O Tm O Tm O O O O In Tm Tm Tm O", "tags": "11010011101110000100101101000010011000100000001101111100010111110011101111111111112121212122211211222122222122221212212212121221212111212111122211111111111111111111", "positions_angstrom": [[9.098, 6.528, 11.884], [5.688, 7.506, 9.414], [6.332, 1.3, 5.14], [3.676, 4.48, 13.135], [5.314, 8.679, 8.347], [4.929, 1.329, 5.994], [4.898, 1.651, 11.778], [7.842, 4.282, 10.477], [1.333, 0.31, 13.098], [9.841, 3.925, 6.867], [6.333, 4.589, 11.035], [8.277, 7.283, 16.325], [0.925, 3.706, 11.57], [1.359, 10.039, 5.387], [8.41, 9.022, 7.334], [3.289, 8.158, 5.567], [5.456, 6.79, 6.363], [8.918, 5.49, 10.675], [3.045, 9.826, 7.58], [9.927, 9.384, 6.905], [4.461, 6.554, 9.962], [8.284, 3.799, 7.329], [2.81, 2.41, 10.198], [8.312, 3.057, 11.431], [10.483, 0.13, 6.032], [7.789, 5.153, 14.165], [7.74, 1.018, 5.914], [6.879, 6.454, 7.058], [4.402, 2.863, 6.074], [0.426, 1.409, 6.902], [10.436, 10.311, 12.41], [3.821, 6.833, 6.346], [3.861, 0.31, 5.303], [3.446, 2.221, 14.94], [4.441, 1.472, 17.451], [8.003, 7.577, 6.729], [0.567, 2.962, 7.293], [3.082, 6.84, 7.824], [1.582, 3.498, 10.121], [7.867, 2.301, 6.901], [8.279, 9.181, 8.926], [9.19, 0.723, 5.161], [6.716, 6.516, 8.677], [3.444, 5.372, 5.719], [4.472, 10.071, 8.353], [1.948, 3.514, 6.719], [7.585, 6.186, 15.379], [4.106, 0.057, 9.856], [2.856, 9.693, 5.949], [6.41, 4.278, 13.899], [8.494, 1.39, 13.286], [3.369, 5.742, 8.999], [6.469, 8.177, 10.661], [8.832, 10.409, 12.755], [8.104, 3.951, 8.92], [0.556, 2.949, 8.911], [3.469, 4.04, 6.669], [1.914, 9.691, 14.143], [7.447, 10.14, 6.696], [7.796, 6.214, 12.867], [4.023, 10.355, 17.325], [2.499, 0.447, 11.954], [3.243, 3.771, 14.547], [10.494, 6.35, 12.646], [3.98, 4.497, 8.174], [5.157, 0.792, 7.527], [2.163, 5.056, 9.815], [8.249, 9.315, 13.76], [3.607, 1.194, 10.962], [7.414, 4.981, 6.633], [7.948, 8.93, 10.49], [7.991, 10.313, 11.312], [5.864, 8.353, 17.917], [9.032, 7.988, 11.208], [7.644, 0.254, 20.062], [4.764, 6.678, 17.96], [9.148, 3.008, 19.988], [7.866, 6.728, 17.801], [2.126, 8.381, 20.256], [0.947, 1.651, 13.925], [2.286, 3.034, 20.258], [6.737, 5.082, 19.725], [2.42, 9.489, 23.851], [2.533, 10.184, 16.754], [2.418, 2.804, 22.326], [7.349, 3.27, 19.008], [5.917, 8.053, 22.332], [1.083, 8.55, 16.119], [4.168, 6.65, 21.846], [5.963, 2.261, 20.157], [9.42, 9.485, 23.856], [7.668, 9.172, 22.039], [2.417, 1.428, 23.798], [9.075, 4.237, 14.226], [2.029, 7.176, 14.722], [4.17, 0.139, 23.423], [0.957, 6.935, 19.266], [1.793, 5.82, 13.24], [2.418, 6.679, 23.801], [0.668, 9.172, 22.036], [0.671, 6.651, 21.845], [5.888, 7.552, 20.146], [0.668, 3.922, 22.033], [5.918, 2.805, 22.326], [7.669, 0.138, 23.424], [2.416, 4.237, 23.852], [7.667, 6.652, 21.845], [0.041, 5.17, 18.918], [4.167, 1.401, 21.842], [7.669, 5.388, 23.425], [0.671, 1.4, 21.84], [9.419, 2.804, 22.326], [9.578, 7.643, 20.239], [5.92, 4.233, 23.855], [7.638, 1.186, 18.382], [4.168, 5.388, 23.427], [7.67, 1.4, 21.841], [4.648, 5.818, 19.79], [0.669, 5.388, 23.424], [9.419, 6.675, 23.799], [1.071, 10.063, 19.931], [4.169, 3.923, 22.038], [0.443, 9.054, 18.297], [9.419, 8.054, 22.33], [9.54, 0.044, 20.009], [4.172, 9.175, 22.035], [9.418, 1.424, 23.794], [1.72, 4.336, 14.67], [2.42, 8.055, 22.329], [3.925, 2.161, 19.484], [0.669, 0.139, 23.422], [2.672, 5.833, 19.528], [0.594, 3.278, 19.056], [0.026, 10.298, 15.922], [5.918, 9.482, 23.86], [9.812, 7.597, 16.069], [9.419, 4.235, 23.853], [2.502, 0.713, 19.307], [5.403, 2.638, 16.0], [4.39, 4.003, 18.782], [7.815, 6.879, 19.753], [5.92, 1.423, 23.793], [7.669, 3.923, 22.036], [5.916, 6.674, 23.801], [1.872, 3.386, 17.467], [4.979, 9.48, 16.298], [7.481, 9.02, 19.059], [6.156, 1.307, 14.73], [6.443, 9.644, 14.66], [4.635, 9.719, 18.702], [9.328, 10.43, 17.601], [7.385, 8.686, 16.381], [6.614, 2.408, 12.672], [3.236, 6.849, 12.304], [9.975, 2.934, 12.911], [4.241, 4.395, 15.736], [0.009, 1.68, 17.869], [1.735, 7.038, 17.394], [6.831, 3.394, 17.111], [3.422, 8.442, 13.634], [5.264, 5.851, 12.424], [2.955, 5.23, 17.33], [1.418, 1.536, 16.139], [5.388, 8.113, 13.644]]}, "structure_after_r2SCAN": {"cell_angstrom": [10.5, 10.5, 29.0], "elements": "Si Si O O O Si O Si Si O O Si O O Si O O O O O O Si O O Si Si Si Si O O O Si O O O O Si O Si O O O O O Si O O O Si O O Si O Si O O Si O O O Si O Si O O O O O Si O Si O Hf O Hf O O O O O O O O O Hf Hf Hf Hf O O O O O O O Hf Hf Hf O O O O O Hf Hf O O O O Hf O Hf O O O Hf O Hf Hf O Hf O O Hf O O O O Hf Hf Hf O Hf O O O O O Hf O Hf O O O O O O O In O Tm O Tm O Tm O O O O In Tm Tm Tm O", "tags": "11010011101110000100101101000010011000100000001101111100010111110011101111111111112121212122211211222122222122221212212212121221212111212111122211111111111111111111", "positions_angstrom": [[9.204, 6.378, 11.869], [5.678, 7.494, 9.413], [6.332, 1.3, 5.14], [3.718, 4.185, 13.094], [5.314, 8.679, 8.347], [4.929, 1.329, 5.994], [4.798, 1.596, 11.786], [7.84, 4.173, 10.48], [1.376, 0.232, 12.946], [9.841, 3.925, 6.867], [6.379, 4.709, 10.875], [8.213, 6.743, 16.3], [1.062, 3.675, 11.606], [1.359, 10.039, 5.387], [8.41, 9.022, 7.334], [3.289, 8.158, 5.567], [5.456, 6.79, 6.363], [9.108, 5.158, 10.824], [3.045, 9.826, 7.58], [9.927, 9.384, 6.905], [4.437, 6.563, 9.955], [8.284, 3.799, 7.329], [2.91, 2.515, 10.053], [8.148, 2.831, 11.365], [10.483, 0.13, 6.032], [7.817, 4.925, 13.978], [7.74, 1.018, 5.914], [6.879, 6.454, 7.058], [4.402, 2.863, 6.074], [0.426, 1.409, 6.902], [10.478, 10.053, 12.422], [3.821, 6.833, 6.346], [3.861, 0.31, 5.303], [3.427, 1.872, 14.86], [4.358, 0.764, 17.378], [8.003, 7.577, 6.729], [0.567, 2.962, 7.293], [3.082, 6.84, 7.824], [1.62, 3.521, 10.08], [7.867, 2.301, 6.901], [8.279, 9.181, 8.926], [9.19, 0.723, 5.161], [6.716, 6.516, 8.677], [3.444, 5.372, 5.719], [4.472, 10.071, 8.353], [1.948, 3.514, 6.719], [7.435, 5.791, 15.277], [4.101, 0.062, 9.836], [2.856, 9.693, 5.949], [6.503, 4.033, 13.601], [8.561, 1.166, 13.336], [3.363, 5.748, 8.99], [6.466, 8.153, 10.657], [8.893, 10.175, 12.818], [8.104, 3.951, 8.92], [0.556, 2.949, 8.911], [3.469, 4.04, 6.669], [2.25, 9.81, 13.94], [7.447, 10.14, 6.696], [7.881, 6.134, 12.837], [3.995, 9.641, 17.283], [2.265, 0.601, 11.648], [3.383, 3.454, 14.509], [10.601, 6.29, 12.641], [3.98, 4.497, 8.174], [5.157, 0.792, 7.527], [2.118, 5.088, 9.769], [8.312, 9.049, 13.786], [3.556, 1.236, 10.855], [7.414, 4.981, 6.633], [7.976, 8.806, 10.472], [8.036, 10.135, 11.386], [5.833, 7.647, 17.869], [9.054, 7.765, 11.054], [7.609, -0.486, 19.983], [4.666, 6.0, 17.897], [9.136, 2.238, 19.948], [7.675, 6.111, 17.708], [2.074, 7.628, 20.186], [0.879, 1.493, 13.856], [2.253, 2.298, 20.185], [6.707, 4.341, 19.634], [2.381, 8.703, 23.775], [2.527, 9.458, 16.678], [2.379, 2.019, 22.249], [7.351, 2.525, 18.95], [5.879, 7.268, 22.255], [1.04, 7.903, 16.197], [4.13, 5.864, 21.769], [5.924, 1.538, 20.087], [9.381, 8.699, 23.78], [7.629, 8.386, 21.962], [2.379, 0.642, 23.722], [9.167, 4.094, 14.048], [2.022, 6.983, 14.662], [4.132, -0.647, 23.347], [0.918, 6.144, 19.243], [1.828, 5.487, 13.179], [2.38, 5.893, 23.725], [0.63, 8.386, 21.959], [0.632, 5.865, 21.768], [5.834, 6.784, 20.081], [0.629, 3.136, 21.957], [5.88, 2.019, 22.25], [7.631, -0.648, 23.348], [2.377, 3.451, 23.776], [7.628, 5.866, 21.769], [-0.048, 4.417, 18.834], [4.128, 0.615, 21.766], [7.63, 4.602, 23.348], [0.632, 0.614, 21.764], [9.38, 2.018, 22.249], [9.541, 6.882, 20.155], [5.881, 3.447, 23.778], [7.567, 0.451, 18.302], [4.129, 4.603, 23.35], [7.631, 0.614, 21.765], [4.598, 5.069, 19.678], [0.63, 4.602, 23.347], [9.38, 5.889, 23.722], [1.021, 9.33, 19.886], [4.13, 3.137, 21.961], [0.385, 8.428, 18.226], [9.38, 7.268, 22.253], [9.503, -0.65, 19.909], [4.133, 8.389, 21.958], [9.38, 0.638, 23.718], [1.987, 4.229, 14.881], [2.381, 7.269, 22.252], [3.878, 1.446, 19.396], [0.631, -0.647, 23.345], [2.614, 5.046, 19.451], [0.577, 2.542, 18.934], [0.079, 9.654, 15.792], [5.879, 8.697, 23.784], [9.763, 6.937, 16.104], [9.38, 3.449, 23.776], [2.43, -0.013, 19.231], [5.323, 2.038, 16.06], [4.368, 3.261, 18.647], [7.764, 6.136, 19.677], [5.881, 0.637, 23.717], [7.63, 3.137, 21.959], [5.877, 5.888, 23.724], [1.913, 2.659, 17.41], [4.99, 8.818, 16.254], [7.418, 8.273, 19.064], [6.096, 0.833, 14.692], [6.476, 9.158, 14.65], [4.61, 9.028, 18.664], [9.3, 9.804, 17.456], [7.442, 8.211, 16.399], [6.602, 2.028, 12.699], [3.194, 6.579, 12.302], [9.928, 2.74, 12.715], [4.468, 3.905, 15.694], [-0.059, 1.071, 17.681], [1.655, 6.324, 17.379], [6.864, 2.712, 17.065], [3.401, 8.199, 13.614], [5.285, 5.663, 12.385], [2.893, 4.568, 17.17], [1.459, 0.897, 15.97], [5.368, 7.745, 13.573]]}, "notes_on_the_results": {"known_limit": "Where our DFT code holds a lanthanide's 4f shell in the core, it uses pslibrary's PAW files with an added f projector. That projector was set by agreement with VASP, so a repeat in VASP isn't wholly independent. "}, "run_times": ["melt and quench of 2 cells with the learned potential PET-MAD, 64 runs (164 atoms): 2,062 to 6,628 s each on 4 vCPUs (AMD EPYC, Intel Xeon).", "r²SCAN relaxation in our DFT code, 128 runs (164 atoms): 166 to 1,168 s each on 16 vCPUs (AMD EPYC, Intel Xeon).", "HSE06 single point in our DFT code, 4 runs (164 atoms): 522 to 1,091 s each on 16 vCPUs (AMD EPYC, Intel Xeon)."]}